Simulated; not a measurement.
{"formula": "V2Pd8Cu", "space_group": "Immm", "property": "magnetic ground state among collinear orders", "method": {"name": "r²SCAN", "program": "dft", "known_error": "On metals of V to Ni other than oxides and halides in our tests, it told rightly whether a magnet has a net moment or is an antiferromagnet in 82 of 96, made strong magnets' net moments 14% too large on average, and gave moments to 13 of 22 that have no magnetic order. Its competing phases and elements may have used any of our builds. Put on one zero, their energies agreed within 0.13 meV per atom in nine of ten, but about one magnetic run in fifty ended in another state."}, "notes": ["The moments are spins alone, and a site's is that within a sphere whose radius is about 0.4 of its atom's shortest bond.", "Plain r²SCAN's moments in the antiferromagnetic metals that we tested were about right where the measured ones are large, but 1 to 2 μB too high where those are about 2 μB or less. Plain r²SCAN also gives moments, small or large, to many metals that have no magnetic order."], "caution": "Some of these results are doubtful; see the notes after them.", "structure": {"cell": {"a": 4.108, "b": 7.18, "c": 11}, "sites": [["V", "4i", 0, 0, 0.1999], ["Pd", "4g", 0, 0.1857, 0], ["Pd", "4j", 0.5, 0, 0.3571], ["Pd", "8l", 0, 0.2803, 0.3415], ["Cu", "2c", 0.5, 0.5, 0]], "relaxed_in": "r²SCAN", "starting_structure": "a calculated one from the Alexandria database"}, "values": {"magnetic_order": "antiferromagnetic", "kind_of_order_is_decided_in_this_method": true, "net_moment_μB_per_formula_unit": 0.0, "site_moments_μB": {"V": [1.17, -1.17]}, "list_of_orders": [{"order": "spins opposed in all of the V–V pairs at 4.12 Å, half at 4.28 Å, all at 4.39 Å, all at 6.50 Å, none at 7.19 Å and half at 7.22 Å", "energy_meV_per_magnetic_atom": -36}, {"order": "spins opposed in all of the V–V pairs at 4.12 Å, half at 4.28 Å, all at 4.39 Å, none at 6.50 Å, none at 7.19 Å and half at 7.22 Å", "energy_meV_per_magnetic_atom": -36}, {"order": "the ground state's order (spins opposed in all of the V–V pairs at 4.12 Å, half at 4.28 Å, all at 4.39 Å, all at 6.50 Å, all at 7.19 Å and half at 7.22 Å)", "energy_meV_per_magnetic_atom": -36}, {"order": "spins opposed in all of the V–V pairs at 4.12 Å, half at 4.28 Å, none at 4.39 Å, all at 6.50 Å, none at 7.19 Å and half at 7.22 Å", "energy_meV_per_magnetic_atom": -29}, {"order": "parallel spins (0.6 μB on V)", "energy_meV_per_magnetic_atom": 0}]}, "ground_state": {"method": "r²SCAN", "program": "dft", "energy_above_hull_meV_per_atom": 77}, "notes_on_the_results": {"notes": ["By their coarse meshes of k-points, the list's energies can be several meV off.", "Spins are opposed in all of the V–V pairs at 4.11 Å and in half at 4.28 Å.", "No state is clearly lower than this one, of those found from 13 collinear starts. The list's distances and energies, per V, are from rougher runs with fewer k-points, on the structure relaxed from parallel spins. With the two compared states relaxed and with the full k-points, this state lies 39 meV per V below parallel spins. The list leaves out further states, from −25 up.", "By our own fit to the orders' energies, the couplings compete. So a non-collinear order, which this search leaves out, may be lower."]}}